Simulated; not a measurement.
{"formula": "Ba3MgTa2O9", "space_group": "P-3m1", "property": "point defect", "of": {"defect": "Ba vacancy", "site": ["Ba", "2d", "1/3", "2/3", 0.3363]}, "method": {"name": "HSE06 supercell at one k-point, with the atoms held where r²SCAN left them after a search in PBEsol, and corrected for its size", "program": "VASP 6.6.1, with our DFT code for the band gap and the permittivities, and pydefect 0.10.1 for the correction", "known_error": "This sort of defect wasn't checked systematically, but donors' levels deeper than 0.1 eV were 0.3 eV from measured ones on average, and anion vacancies' 0.5 eV; it binds localised holes less deeply than our study in r²SCAN, by up to 2 eV in the widest gaps."}, "notes": ["At a charge of 0 or above, the vacancy's holes can bond the anions around it in many ways. So further starting structures brought those anions together, or moved one towards the empty site. The most promising new structures, if any, were also relaxed in r²SCAN, and count where it finds them clearly lower. A still lower one isn't ruled out.", "Only the nearest neighbours are listed, so longer bonds may be left out.", "In such a compound of Ta, HSE06's gap may be too wide as well as too narrow, and the levels' depths err with it.", "The remaining notes are on the crystal's structure and ground state.", "In a wide-gap oxide of Ti, V, Nb, Ta, Mo or W, the gap in r²SCAN is typically 0 to 15% below the measured edge of absorption, by our tests."], "caution": "Some of these results are doubtful; see the notes after them.", "values": {"host_band_gap_eV": 4.86, "stable_charges": null, "transition_levels": [{"charges": "+2/0", "above_valence_band_eV": null, "below_conduction_band_eV": null}, {"charges": "0/-2", "above_valence_band_eV": null, "below_conduction_band_eV": null}]}, "structure": {"cell": {"a": 5.781, "c": 7.103}, "sites": [["Ba", "1a", 0, 0, 0], ["Ba", "2d", "1/3", "2/3", 0.3363], ["Mg", "1b", 0, 0, 0.5], ["Ta", "2d", "1/3", "2/3", 0.823], ["O", "3e", 0.5, 0, 0], ["O", "6i", 0.1719, 0.8281, 0.6752]], "relaxed_in": "r²SCAN", "starting_structure": "a measured one from the Crystallography Open Database"}, "ground_state": {"method": "r²SCAN", "program": "our DFT code", "energy_above_hull_meV_per_atom": 0, "magnetic_order": "none"}, "notes_on_the_results": {"notes": ["Charges from +2 to −2 were calculated, in a supercell of 90 atoms whose images lie 10.0 Å apart. There, at one mean-value k-point, away from Γ, VASP relaxed 31 defect structures with PBEsol, and then, with r²SCAN, the best at each charge that the defect held. A relaxation stops, often at its first step in the second functional, once it is predicted to gain under 4 meV more in the first or 8 meV in the second, and that gain is counted. One that runs out of steps may have up to 50 meV left. The size correction (after Kumagai and Oba) uses a static permittivity of 23 to 30 by axis. Of two sites it is on the one that is lowest at a charge of −2, by 0.33 eV in PBEsol. Its other charges were started only there, and on another site its levels may differ.", "VASP then ran HSE06 on four of the defect's structures and on the perfect cell, with the atoms held. Those are the states that were stable in r²SCAN or might become so, and the hybrid hasn't tested any other charge. The valence-band top is the perfect cell's highest level, moved by r²SCAN's step from its k-point to the true top, and the gap of 4.9 eV is HSE06's by our DFT code. These values leave out spin–orbit coupling, which narrows the ground state's gap by 0.09 eV.", "As the Fermi level rises through the gap, the defect's charge seems to go from +2 to 0, then −2. (+2/0) isn't settled: at a charge of +1, its electron might trap itself in so polar a crystal, and no distortion that would trap it was calculated. Whatever that state's energy, the charges +2 and 0 cross 0.53 eV above the valence-band top and 4.33 eV below the conduction-band bottom. The charge of 0 may not be stable at all, since the state at a charge of +1 may lie lower. (0/−2) isn't settled: at a charge of −1, the study in r²SCAN, with self-interaction taken out, traps its hole, and the hybrid binds it less than that study does, and by under 0.6 eV if at all, on a structure from that study. Whatever that state's energy, the charges 0 and −2 cross 0.62 eV above the valence-band top and 4.23 eV below the conduction-band bottom. The charge of 0 may not be stable at all, since the state at a charge of −1 may lie lower.", "Counting from the valence-band top, the study from r²SCAN's energies, in the same gap, has (+2/−1) unsettled at 0.35 eV; (−1/−2) at 0.88 eV. That study's energy at a charge of −1 isn't plain r²SCAN's, whose self-interaction tends to spread a carrier. The trapped hole's energy is taken from its orbital, as calculated in the same structure without that carrier.", "At a charge of −2, its 12 nearest O (at first 2.90 Å away) move about 0.05 Å outwards, and its 4 nearest Ta (at first 3.46 to 3.52 Å away) move about 0.05 Å inwards. At a charge of 0, one O atom nearby moves 1.4 Å, and then has 1 O at 1.52 Å. At a charge of +2, one O atom nearby moves 1.5 Å, and then has 1 O at 1.51 Å, while one other O atom moves 1.4 Å, and 4 atoms have between them formed 2 O–O bonds of 1.51 Å.", "At a charge of 0, HSE06 leaves a force of 1.0 eV/Å, net of any in the perfect cell, on an atom, so that state might gain up to some tenths of an eV by relaxing. With self-interaction taken out, the study in r²SCAN traps a hole 0.88 eV from the valence-band top, at a charge of −1. Methods can differ by half an eV or more on such a carrier, even on one structure.", "These further numbers aren't settled. A state at a charge of −1 isn't counted, since a carrier is bound less than in r²SCAN with its self-interaction taken out. If it is counted, then by HSE06's own states, at +2, 0, −1 and −2, the metastable (−1/−2) lies 0.56 eV above the valence-band top.", "The study in r²SCAN has these doubts, which the hybrid hasn't tested. With the Fermi level at the valence-band top, Mg on Ba's site and a distant vacancy of Mg together cost 1.3 eV less, so there this vacancy may turn into such a pair."]}, "run_times": {"this_property": ["Our DFT code, r²SCAN single point (15 atoms, 4×4×4 k-mesh): 9 s on 4 vCPUs (AMD EPYC).", "Our DFT code, HSE06 single point with band energies (15 atoms, 36 k-points, bands at 1 k-point): 26 s on 16 vCPUs (AMD EPYC).", "Our DFT code, r²SCAN single point with band energies (15 atoms, 100 k-points, bands at 4 k-points): 12 s on 4 vCPUs (AMD EPYC).", "Our DFT code, r²SCAN DFPT Γ-point phonons, permittivity and Born charges with their ground state (15 atoms, 4×4×4 k-mesh, further k-points of its own for the field's response): 30 s on 16 vCPUs (AMD EPYC).", "pydefect, finite-size charge corrections, 29 runs: 2 to 10 s each on 4 vCPUs, summing to 80 s.", "Its runs, timed or not, include those on the perfect crystal, and the semilocal search for the defect's structures."]}}